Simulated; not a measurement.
{"formula": "La2MgPdO6", "space_group": "P2_1/c", "property": "effective masses", "method": {"name": "r²SCAN without spin–orbit coupling or phonons, as the bare bands' conductivity masses, averaged over each edge's carriers at 300 K", "program": "The DFT code and BoltzTraP2 26.3.1"}, "notes": ["A carrier's mass is the harmonic mean over directions.", "The distance to the next band is the least at one k-point, among the states within 0.1 eV of the edge.", "Coordinates of k are in the reciprocal axes of the conventional cell.", "The remaining notes are on the crystal's structure and ground state.", "In our tests on compounds of Rh, Ir, Pd, Pt or Au with oxygen or a halogen, the gap in r²SCAN was typically 30 to 50% narrower than HSE06's, which may itself be too wide."], "caution": "Some of these results are doubtful; see the notes after them.", "values": {"electron_mass_mₑ": 1.9, "electron_masses_by_direction_mₑ": {"along b": 1.8, "normal to the ab plane": 1.9, "along a": 2.2}, "electron_density_of_states_mass_mₑ": 3.1, "effective_density_of_conduction_states_at_300_K_per_cm3": 1.3e+20, "conduction_bottom_at": "Γ", "distance_to_the_next_conduction_band_eV": 0.0, "hole_mass_mₑ": 3.4, "hole_masses_by_direction_mₑ": {"along b": 2.7, "at 4° from the normal to the bc plane": 3.5, "at 4° from c": 4.4}, "hole_density_of_states_mass_mₑ": 6.9, "effective_density_of_valence_states_at_300_K_per_cm3": 4.5e+20, "valence_top_at": "zone-boundary point k = (0.5, 0.5, −0.5)", "distance_to_the_next_valence_band_eV": 0.0}, "structure": {"cell": {"a": 5.579, "b": 5.611, "c": 9.656, "beta": 125.22}, "sites": [["La", "4e", 0.2581, 0.0384, 0.7499], ["Mg", "2a", 0, 0, 0], ["Pd", "2d", 0.5, 0, 0.5], ["O", "4e", 0.1731, 0.017, 0.253], ["O", "4e", 0.2587, 0.71, 0.0429], ["O", "4e", 0.3346, 0.2155, 0.0433]], "relaxed_in": "r²SCAN", "starting_structure": "a calculated one from the Alexandria database"}, "ground_state": {"method": "r²SCAN", "program": "dft", "energy_above_hull_meV_per_atom": 0, "magnetic_order": "none"}, "notes_on_the_results": {"notes": ["Two bands meet at the valence top."], "on_the_method": {"known_error": "We have no test on bands as narrow as its holes', whose masses depend strongly on the functional, and whose real carriers often hop as small polarons."}}, "run_times": {"this_property": ["r²SCAN single point with band energies, 6 runs (20 atoms, 36 k-points): from 7 s (bands at 67 k-points) to 22 s (bands at 320 k-points) on 16 vCPUs (AMD EPYC), summing to 96 s.", "BoltzTraP2, band interpolation and Boltzmann transport (20 atoms, 10 bands, 727 irreducible k-points): 32 s on 4 vCPUs (AMD EPYC).", "Together these used 28 vCPU-minutes."]}}